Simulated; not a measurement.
{"material": "amorphous B₂Ge₂O₇ on 4H-SiC", "family": "amorphous insulators on GaN and silicon carbide", "design": {"channel": "4H-SiC", "host": "Ge", "guest": "B", "share": 0.5, "nitrogen": 0}, "what": "one periodic stack of amorphous B₂Ge₂O₇ and 4H-SiC(0001), with two interfaces", "formula": "B20C120Ge20H24O82Si120", "method": "Quenched from the melt with the learned potential PET-MAD, and partly relaxed in r²SCAN with the channel's inner planes held. The barriers use this stack's line-up, HSE06 edges for the channel, and dielectric-dependent PBE0 edges for the vibrating glass. The channel is two mirrored halves, whose backs are capped with hydrogen and face each other across a gap.", "check_against_measurements": {"summary": "Barriers for holes were compared with 18 photoemission values from three groups, mostly of simple oxides on GaN. A change of insulator within one group's values was 0.63 eV off, against 1.03 eV for predicting no change, but among the metal oxides alone it was hardly better than predicting no change. Barriers for electrons failed the same check (1.6 eV off, no better than no change), and oxynitrides, the interface's own dipole and the other properties are unchecked.", "properties": {"barrier for holes": {"bar": "missed, with an error in a change of 0.63 eV, where 0.5 was allowed and predicting no change gives 1.03", "least_change_taken_as_resolved": "0.65 eV"}}, "failed": {"barrier for electrons": "an error in a change of 1.63 eV, against a bar of 0.50 and 1.60 for predicting no change"}}, "known_limit": "Against 12 measured cases on GaN and SiC, ten of this method's conduction edges were within about 0.8 eV, as often high as low. MgO's was about 3 eV too low, and that of an oxide of Al and Ti 1.5 eV too high. So a change in the barrier for electrons between insulators was no better than predicting none.", "caveats": ["By our own rule, a cell is partly crystallised if its cations' strongest Bragg peak is over half a perfect crystal's. Glassy ones have 0.15 to 0.4 of it, and some lie between.", "The hybrid's gaps of these glasses can miss those of real films by about 2 eV either way. Silica's is 9.9 eV against a measured 8.9 (Afanas'ev and Stesmans, 2000), and MgO's barriers on GaN are 2.3 eV for holes and 0.1 for electrons, against a measured 1.2 and 2.8 (Supardan and colleagues, 2019)."], "quench_ps": 13.8, "partly_crystallised": false, "strongest_bragg_peak_of_the_cations": 0.172, "barriers_ev": {"electrons": 1.921, "holes": 3.243}, "r2scan_gap_at_one_k_point_ev": 1.69, "largest_force_left_ev_angstrom": 0.056, "structure_from_learned_potential": {"lattice_angstrom": [[9.228, 5.328, 0.0], [-9.228, 5.328, 0.0], [0.0, 0.0, 46.907]], "sites_fractional": [["Si", 0.9984, 0.5024, 0.5769], ["Si", 0.1653, 0.8375, 0.5843], ["Si", 0.9991, 0.0037, 0.5837], ["Si", 0.1637, 0.3361, 0.5844], ["Si", 0.3368, 0.6655, 0.586], ["Si", 0.3325, 0.1657, 0.5844], ["Si", 0.4963, 0.4993, 0.5823], ["Si", 0.6676, 0.8376, 0.583], ["Si", 0.4906, 0.9993, 0.5851], ["Si", 0.6639, 0.3349, 0.5859], ["Si", 0.8284, 0.6727, 0.5852], ["Si", 0.8304, 0.1677, 0.5846], ["C", 0.1687, 0.6686, 0.5724], ["C", 0.3285, 1.0, 0.5694], ["C", 0.1668, 0.1709, 0.5712], ["C", 0.3293, 0.4999, 0.5703], ["C", 0.4975, 0.834, 0.5715], ["C", 0.4996, 0.3333, 0.5708], ["C", 0.664, 0.6679, 0.5699], ["C", 0.8335, 0.0045, 0.57], ["C", 0.6635, 0.1676, 0.5722], ["C", 0.8312, 0.5039, 0.572], ["C", 0.9971, 0.8341, 0.571], ["C", 0.9969, 0.3343, 0.5703], ["Si", 0.1683, 0.6678, 0.5304], ["Si", 0.3325, 0.0003, 0.5303], ["Si", 0.1671, 0.1675, 0.5308], ["Si", 0.3328, 0.5001, 0.5304], ["Si", 0.4994, 0.8333, 0.5311], ["Si", 0.4997, 0.3324, 0.5307], ["Si", 0.6665, 0.6673, 0.5303], ["Si", 0.8331, 0.0008, 0.5303], ["Si", 0.6653, 0.1663, 0.5313], ["Si", 0.8321, 0.5006, 0.5303], ["Si", 0.9994, 0.834, 0.5308], ["Si", 0.9995, 0.3328, 0.5297], ["C", 0.1667, 0.5, 0.5172], ["C", 0.3333, 0.8333, 0.5172], ["C", 0.1667, 1.0, 0.5172], ["C", 0.3333, 0.3333, 0.5172], ["C", 0.5, 0.6667, 0.5172], ["C", 0.5, 0.1667, 0.5172], ["C", 0.6667, 0.5, 0.5172], ["C", 0.8333, 0.8333, 0.5172], ["C", 0.6667, 1.0, 0.5172], ["C", 0.8333, 0.3333, 0.5172], ["C", 0.0, 0.6667, 0.5172], ["C", 0.0, 0.1667, 0.5172], ["Si", 0.1667, 0.5, 0.4769], ["Si", 0.3333, 0.8333, 0.4769], ["Si", 0.1667, 1.0, 0.4769], ["Si", 0.3333, 0.3333, 0.4769], ["Si", 0.5, 0.6667, 0.4769], ["Si", 0.5, 0.1667, 0.4769], ["Si", 0.6667, 0.5, 0.4769], ["Si", 0.8333, 0.8333, 0.4769], ["Si", 0.6667, 1.0, 0.4769], ["Si", 0.8333, 0.3333, 0.4769], ["Si", 0.0, 0.6667, 0.4769], ["Si", 0.0, 0.1667, 0.4769], ["C", 0.1667, 0.6667, 0.4634], ["C", 0.3333, 0.0, 0.4634], ["C", 0.1667, 0.1667, 0.4634], ["C", 0.3333, 0.5, 0.4634], ["C", 0.5, 0.8333, 0.4634], ["C", 0.5, 0.3333, 0.4634], ["C", 0.6667, 0.6667, 0.4634], ["C", 0.8333, 0.0, 0.4634], ["C", 0.6667, 0.1667, 0.4634], ["C", 0.8333, 0.5, 0.4634], ["C", 0.0, 0.8333, 0.4634], ["C", 0.0, 0.3333, 0.4634], ["Si", 0.1667, 0.6667, 0.4232], ["Si", 0.3333, 0.0, 0.4232], ["Si", 0.1667, 0.1667, 0.4232], ["Si", 0.3333, 0.5, 0.4232], ["Si", 0.5, 0.8333, 0.4232], ["Si", 0.5, 0.3333, 0.4232], ["Si", 0.6667, 0.6667, 0.4232], ["Si", 0.8333, 0.0, 0.4232], ["Si", 0.6667, 0.1667, 0.4232], ["Si", 0.8333, 0.5, 0.4232], ["Si", 0.0, 0.8333, 0.4232], ["Si", 0.0, 0.3333, 0.4232], ["C", 1.0, 0.5, 0.4099], ["C", 0.1667, 0.8333, 0.4099], ["C", 0.0, 0.0, 0.4099], ["C", 0.1667, 0.3333, 0.4099], ["C", 0.3333, 0.6667, 0.4099], ["C", 0.3333, 0.1667, 0.4099], ["C", 0.5, 0.5, 0.4099], ["C", 0.6667, 0.8333, 0.4099], ["C", 0.5, 1.0, 0.4099], ["C", 0.6667, 0.3333, 0.4099], ["C", 0.8333, 0.6667, 0.4099], ["C", 0.8333, 0.1667, 0.4099], ["Si", 1.0, 0.5, 0.3695], ["Si", 0.1667, 0.8333, 0.3695], ["Si", 0.0, 0.0, 0.3695], ["Si", 0.1667, 0.3333, 0.3695], ["Si", 0.3333, 0.6667, 0.3695], ["Si", 0.3333, 0.1667, 0.3695], ["Si", 0.5, 0.5, 0.3695], ["Si", 0.6667, 0.8333, 0.3695], ["Si", 0.5, 1.0, 0.3695], ["Si", 0.6667, 0.3333, 0.3695], ["Si", 0.8333, 0.6667, 0.3695], ["Si", 0.8333, 0.1667, 0.3695], ["C", 0.1667, 0.6667, 0.3561], ["C", 0.3333, 0.0, 0.3561], ["C", 0.1667, 0.1667, 0.3561], ["C", 0.3333, 0.5, 0.3561], ["C", 0.5, 0.8333, 0.3561], ["C", 0.5, 0.3333, 0.3561], ["C", 0.6667, 0.6667, 0.3561], ["C", 0.8333, 0.0, 0.3561], ["C", 0.6667, 0.1667, 0.3561], ["C", 0.8333, 0.5, 0.3561], ["C", 0.0, 0.8333, 0.3561], ["C", 0.0, 0.3333, 0.3561], ["H", 0.1667, 0.6667, 0.3333], ["H", 0.3333, 0.0, 0.3333], ["H", 0.1667, 0.1667, 0.3333], ["H", 0.3333, 0.5, 0.3333], ["H", 0.5, 0.8333, 0.3333], ["H", 0.5, 0.3333, 0.3333], ["H", 0.6667, 0.6667, 0.3333], ["H", 0.8333, 0.0, 0.3333], ["H", 0.6667, 0.1667, 0.3333], ["H", 0.8333, 0.5, 0.3333], ["H", 0.0, 0.8333, 0.3333], ["H", 0.0, 0.3333, 0.3333], ["Si", 0.0087, 0.4993, 0.0012], ["Si", 0.1673, 0.827, 0.9977], ["Si", 0.0066, 0.0062, 0.9998], ["Si", 0.1679, 0.3286, 0.0012], ["Si", 0.3395, 0.6711, 0.0013], ["Si", 0.3378, 0.1659, 0.9999], ["Si", 0.498, 0.4981, 0.9986], ["Si", 0.6707, 0.8334, 0.0014], ["Si", 0.5038, 0.9995, 0.9999], ["Si", 0.6742, 0.3402, 0.9985], ["Si", 0.8337, 0.6662, 0.9996], ["Si", 0.8343, 0.168, 0.0002], ["C", 0.1712, 0.6677, 0.014], ["C", 0.3337, 0.9959, 0.0121], ["C", 0.1725, 0.1663, 0.0146], ["C", 0.3335, 0.4995, 0.0128], ["C", 0.505, 0.8354, 0.0148], ["C", 0.5044, 0.3349, 0.0124], ["C", 0.6662, 0.6637, 0.0131], ["C", 0.8372, 0.0018, 0.0133], ["C", 0.668, 0.1698, 0.0125], ["C", 0.8399, 0.5024, 0.0131], ["C", 0.0028, 0.8348, 0.0114], ["C", 0.0018, 0.3307, 0.0141], ["Si", 0.1675, 0.6674, 0.0539], ["Si", 0.3329, 0.9987, 0.053], ["Si", 0.1677, 0.1664, 0.0541], ["Si", 0.3335, 0.4998, 0.0535], ["Si", 0.5008, 0.8339, 0.0543], ["Si", 0.501, 0.3338, 0.0531], ["Si", 0.6662, 0.6656, 0.0535], ["Si", 0.8341, 0.0005, 0.0537], ["Si", 0.6666, 0.1675, 0.0533], ["Si", 0.8341, 0.5002, 0.0535], ["Si", 0.0008, 0.8338, 0.0529], ["Si", 0.0, 0.3327, 0.054], ["C", 0.1667, 0.5, 0.067], ["C", 0.3333, 0.8333, 0.067], ["C", 0.1667, 1.0, 0.067], ["C", 0.3333, 0.3333, 0.067], ["C", 0.5, 0.6667, 0.067], ["C", 0.5, 0.1667, 0.067], ["C", 0.6667, 0.5, 0.067], ["C", 0.8333, 0.8333, 0.067], ["C", 0.6667, 1.0, 0.067], ["C", 0.8333, 0.3333, 0.067], ["C", 0.0, 0.6667, 0.067], ["C", 0.0, 0.1667, 0.067], ["Si", 0.1667, 0.5, 0.1074], ["Si", 0.3333, 0.8333, 0.1074], ["Si", 0.1667, 1.0, 0.1074], ["Si", 0.3333, 0.3333, 0.1074], ["Si", 0.5, 0.6667, 0.1074], ["Si", 0.5, 0.1667, 0.1074], ["Si", 0.6667, 0.5, 0.1074], ["Si", 0.8333, 0.8333, 0.1074], ["Si", 0.6667, 1.0, 0.1074], ["Si", 0.8333, 0.3333, 0.1074], ["Si", 0.0, 0.6667, 0.1074], ["Si", 0.0, 0.1667, 0.1074], ["C", 0.1667, 0.6667, 0.1208], ["C", 0.3333, 0.0, 0.1208], ["C", 0.1667, 0.1667, 0.1208], ["C", 0.3333, 0.5, 0.1208], ["C", 0.5, 0.8333, 0.1208], ["C", 0.5, 0.3333, 0.1208], ["C", 0.6667, 0.6667, 0.1208], ["C", 0.8333, 0.0, 0.1208], ["C", 0.6667, 0.1667, 0.1208], ["C", 0.8333, 0.5, 0.1208], ["C", 0.0, 0.8333, 0.1208], ["C", 0.0, 0.3333, 0.1208], ["Si", 0.1667, 0.6667, 0.161], ["Si", 0.3333, 0.0, 0.161], ["Si", 0.1667, 0.1667, 0.161], ["Si", 0.3333, 0.5, 0.161], ["Si", 0.5, 0.8333, 0.161], ["Si", 0.5, 0.3333, 0.161], ["Si", 0.6667, 0.6667, 0.161], ["Si", 0.8333, 0.0, 0.161], ["Si", 0.6667, 0.1667, 0.161], ["Si", 0.8333, 0.5, 0.161], ["Si", 0.0, 0.8333, 0.161], ["Si", 0.0, 0.3333, 0.161], ["C", 1.0, 0.5, 0.1743], ["C", 0.1667, 0.8333, 0.1743], ["C", 0.0, 0.0, 0.1743], ["C", 0.1667, 0.3333, 0.1743], ["C", 0.3333, 0.6667, 0.1743], ["C", 0.3333, 0.1667, 0.1743], ["C", 0.5, 0.5, 0.1743], ["C", 0.6667, 0.8333, 0.1743], ["C", 0.5, 1.0, 0.1743], ["C", 0.6667, 0.3333, 0.1743], ["C", 0.8333, 0.6667, 0.1743], ["C", 0.8333, 0.1667, 0.1743], ["Si", 1.0, 0.5, 0.2147], ["Si", 0.1667, 0.8333, 0.2147], ["Si", 0.0, 0.0, 0.2147], ["Si", 0.1667, 0.3333, 0.2147], ["Si", 0.3333, 0.6667, 0.2147], ["Si", 0.3333, 0.1667, 0.2147], ["Si", 0.5, 0.5, 0.2147], ["Si", 0.6667, 0.8333, 0.2147], ["Si", 0.5, 1.0, 0.2147], ["Si", 0.6667, 0.3333, 0.2147], ["Si", 0.8333, 0.6667, 0.2147], ["Si", 0.8333, 0.1667, 0.2147], ["C", 0.1667, 0.6667, 0.2282], ["C", 0.3333, 0.0, 0.2282], ["C", 0.1667, 0.1667, 0.2282], ["C", 0.3333, 0.5, 0.2282], ["C", 0.5, 0.8333, 0.2282], ["C", 0.5, 0.3333, 0.2282], ["C", 0.6667, 0.6667, 0.2282], ["C", 0.8333, 0.0, 0.2282], ["C", 0.6667, 0.1667, 0.2282], ["C", 0.8333, 0.5, 0.2282], ["C", 0.0, 0.8333, 0.2282], ["C", 0.0, 0.3333, 0.2282], ["H", 0.1667, 0.6667, 0.251], ["H", 0.3333, 0.0, 0.251], ["H", 0.1667, 0.1667, 0.251], ["H", 0.3333, 0.5, 0.251], ["H", 0.5, 0.8333, 0.251], ["H", 0.5, 0.3333, 0.251], ["H", 0.6667, 0.6667, 0.251], ["H", 0.8333, 0.0, 0.251], ["H", 0.6667, 0.1667, 0.251], ["H", 0.8333, 0.5, 0.251], ["H", 0.0, 0.8333, 0.251], ["H", 0.0, 0.3333, 0.251], ["O", 0.8141, 0.6774, 0.6198], ["O", 0.8642, 0.8604, 0.6672], ["O", 0.219, 0.6433, 0.915], ["O", 0.0541, 0.8507, 0.7447], ["O", 0.8335, 0.1766, 0.9657], ["O", 0.9098, 0.8091, 0.7857], ["B", 0.5803, 0.5615, 0.7814], ["O", 0.0437, 0.3885, 0.7048], ["O", 0.6623, 0.5063, 0.9141], ["O", 0.0181, 0.0398, 0.9652], ["B", 0.8755, 0.201, 0.9377], ["O", 0.6889, 0.3591, 0.8796], ["Ge", 0.3324, 0.3582, 0.8081], ["O", 0.311, 0.5572, 0.8783], ["O", 0.5426, 0.114, 0.773], ["B", 0.3625, 0.7199, 0.7297], ["B", 0.9646, 0.4285, 0.688], ["O", 0.4624, 0.9945, 0.6185], ["B", 0.228, 0.8099, 0.8297], ["Ge", 0.1172, 0.2399, 0.7549], ["Ge", 0.7241, 0.3299, 0.8433], ["O", 0.3222, 0.5099, 0.8188], ["O", 0.5534, 0.2214, 0.8283], ["O", 0.4778, 0.7049, 0.7219], ["O", 0.6897, 0.3311, 0.7455], ["O", 0.9645, 0.4069, 0.6588], ["O", 0.1488, 0.3485, 0.6191], ["O", 0.2297, 0.6194, 0.7187], ["O", 0.9529, 0.2303, 0.7648], ["B", 0.8104, 0.7427, 0.8071], ["O", 0.3557, 0.5272, 0.9263], ["O", 0.0306, 0.4952, 0.9668], ["O", 0.3341, 0.1543, 0.6188], ["O", 0.3739, 0.3154, 0.9264], ["O", 0.3284, 0.7744, 0.8382], ["O", 0.088, 0.0847, 0.7372], ["Ge", 0.7789, 0.5177, 0.9411], ["B", 0.9962, 0.5605, 0.8242], ["B", 0.6434, 0.351, 0.6483], ["O", 0.8544, 0.5061, 0.8324], ["O", 0.1589, 0.7996, 0.9626], ["O", 0.8293, 0.6358, 0.7473], ["B", 0.1464, 0.9965, 0.7425], ["O", 0.5115, 0.9872, 0.9649], ["Ge", 0.1046, 0.6392, 0.942], ["O", 0.2689, 0.953, 0.8242], ["O", 0.4125, 0.2408, 0.6954], ["O", 0.664, 0.8325, 0.9665], ["B", 0.6612, 0.467, 0.8863], ["Ge", 0.516, 0.836, 0.9511], ["O", 0.5746, 0.6805, 0.6614], ["B", 0.9299, 0.7657, 0.7594], ["Ge", 0.4304, 0.0099, 0.7453], ["Ge", 0.9945, 0.2752, 0.6426], ["O", 0.7624, 0.0024, 0.8874], ["O", 0.8823, 0.4833, 0.6992], ["B", 0.6625, 0.2467, 0.7696], ["O", 0.5412, 0.067, 0.8849], ["B", 0.1657, 0.4726, 0.7203], ["O", 0.3831, 0.974, 0.6696], ["O", 0.5522, 0.5265, 0.7164], ["B", 0.4425, 0.1007, 0.8956], ["Ge", 0.7292, 0.1468, 0.8868], ["O", 0.6888, 0.3616, 0.9634], ["B", 0.2948, 0.5741, 0.9067], ["Ge", 0.3722, 0.6406, 0.8454], ["Ge", 0.6918, 0.7124, 0.8585], ["Ge", 0.4941, 0.1366, 0.6869], ["Ge", 0.0232, 0.0119, 0.6549], ["O", 0.5793, 0.6473, 0.7601], ["O", 0.476, 0.4183, 0.7837], ["O", 0.6798, 0.8452, 0.6173], ["O", 0.3148, 0.2461, 0.8362], ["O", 0.3396, 0.6507, 0.6212], ["O", 0.1684, 0.8386, 0.6187], ["O", 0.5602, 0.7464, 0.8444], ["O", 0.5465, 0.0752, 0.7159], ["O", 0.8471, 0.185, 0.619], ["O", 0.805, 0.2284, 0.8539], ["B", 0.4015, 0.4428, 0.9389], ["O", 0.9903, 0.1845, 0.9297], ["O", 0.3374, 0.437, 0.6689], ["O", 0.9437, 0.5832, 0.9226], ["O", 0.68, 0.6193, 0.8027], ["O", 0.0431, 0.4715, 0.8123], ["O", 0.678, 0.3608, 0.6198], ["O", 0.7085, 0.7672, 0.8942], ["O", 0.8384, 0.7964, 0.8344], ["O", 0.0846, 0.7068, 0.8261], ["O", 0.3399, 0.162, 0.9656], ["O", 0.9932, 0.5063, 0.7566], ["Ge", 0.7361, 0.7574, 0.642], ["O", 0.6292, 0.5276, 0.8636], ["B", 0.676, 0.873, 0.8998], ["O", 0.369, 0.8256, 0.7473], ["Ge", 0.4169, 0.5668, 0.6418], ["O", 0.7633, 0.2939, 0.7916], ["O", 0.1746, 0.0066, 0.6628], ["O", 0.823, 0.6612, 0.9649], ["O", 0.2227, 0.4065, 0.737], ["O", 0.4831, 0.4909, 0.9639], ["Ge", 0.3035, 0.9917, 0.6382], ["B", 0.3859, 0.2044, 0.9383], ["B", 0.5329, 0.6231, 0.7324], ["O", 0.4378, 0.1308, 0.9236], ["O", 0.1833, 0.2385, 0.7882], ["O", 0.3399, 0.0948, 0.8776], ["O", 0.6187, 0.4536, 0.6606], ["O", 0.994, 0.0086, 0.6177], ["O", 0.5519, 0.8449, 0.9152], ["B", 0.0585, 0.1732, 0.9536], ["O", 0.3541, 0.6926, 0.9663], ["O", 0.6369, 0.2384, 0.6632], ["Ge", 0.9473, 0.3709, 0.7826], ["O", 0.2924, 0.0526, 0.7432], ["Ge", 0.3739, 0.1215, 0.8409], ["Ge", 0.481, 0.4216, 0.6859], ["Ge", 0.8498, 0.492, 0.7359], ["O", 0.0119, 0.1628, 0.6667], ["O", 0.1564, 0.3021, 0.9666], ["O", 0.4856, 0.4949, 0.6165], ["O", 0.8015, 0.2373, 0.919]]}, "structure_after_r2scan": {"lattice_angstrom": [[9.228, 5.328, 0.0], [-9.228, 5.328, 0.0], [0.0, 0.0, 46.907]], "sites_fractional": [["Si", 0.9984, 0.501, 0.5775], ["Si", 0.165, 0.8355, 0.5842], ["Si", 0.9991, 0.0018, 0.5837], ["Si", 0.1637, 0.3349, 0.5845], ["Si", 0.3369, 0.6642, 0.5862], ["Si", 0.3325, 0.1642, 0.5847], ["Si", 0.4961, 0.4976, 0.5825], ["Si", 0.6674, 0.8361, 0.5833], ["Si", 0.4911, 0.9979, 0.5852], ["Si", 0.6642, 0.3331, 0.5859], ["Si", 0.8279, 0.6707, 0.5851], ["Si", 0.8305, 0.1665, 0.5847], ["C", 0.1687, 0.6671, 0.5723], ["C", 0.3288, 0.9989, 0.5695], ["C", 0.1667, 0.1695, 0.5715], ["C", 0.3294, 0.4986, 0.5704], ["C", 0.4978, 0.8331, 0.5717], ["C", 0.4996, 0.332, 0.5711], ["C", 0.6633, 0.6664, 0.5701], ["C", 0.8334, 0.003, 0.5703], ["C", 0.6637, 0.1662, 0.5723], ["C", 0.8312, 0.5024, 0.572], ["C", 0.9971, 0.8327, 0.5711], ["C", 0.997, 0.3332, 0.5703], ["Si", 0.1682, 0.6673, 0.5303], ["Si", 0.3324, 0.0002, 0.5304], ["Si", 0.1673, 0.1674, 0.531], ["Si", 0.3328, 0.4998, 0.5305], ["Si", 0.4994, 0.8329, 0.5312], ["Si", 0.4997, 0.332, 0.5309], ["Si", 0.6664, 0.667, 0.5304], ["Si", 0.833, 0.0005, 0.5305], ["Si", 0.6653, 0.1658, 0.5314], ["Si", 0.8322, 0.5003, 0.5303], ["Si", 0.9994, 0.8337, 0.5309], ["Si", 0.9994, 0.3326, 0.5298], ["C", 0.1667, 0.5, 0.5172], ["C", 0.3333, 0.8333, 0.5172], ["C", 0.1667, 1.0, 0.5172], ["C", 0.3333, 0.3333, 0.5172], ["C", 0.5, 0.6667, 0.5172], ["C", 0.5, 0.1667, 0.5172], ["C", 0.6667, 0.5, 0.5172], ["C", 0.8333, 0.8333, 0.5172], ["C", 0.6667, 1.0, 0.5172], ["C", 0.8333, 0.3333, 0.5172], ["C", 0.0, 0.6667, 0.5172], ["C", 0.0, 0.1667, 0.5172], ["Si", 0.1667, 0.5, 0.4769], ["Si", 0.3333, 0.8333, 0.4769], ["Si", 0.1667, 1.0, 0.4769], ["Si", 0.3333, 0.3333, 0.4769], ["Si", 0.5, 0.6667, 0.4769], ["Si", 0.5, 0.1667, 0.4769], ["Si", 0.6667, 0.5, 0.4769], ["Si", 0.8333, 0.8333, 0.4769], ["Si", 0.6667, 1.0, 0.4769], ["Si", 0.8333, 0.3333, 0.4769], ["Si", 0.0, 0.6667, 0.4769], ["Si", 0.0, 0.1667, 0.4769], ["C", 0.1667, 0.6667, 0.4634], ["C", 0.3333, 0.0, 0.4634], ["C", 0.1667, 0.1667, 0.4634], ["C", 0.3333, 0.5, 0.4634], ["C", 0.5, 0.8333, 0.4634], ["C", 0.5, 0.3333, 0.4634], ["C", 0.6667, 0.6667, 0.4634], ["C", 0.8333, 0.0, 0.4634], ["C", 0.6667, 0.1667, 0.4634], ["C", 0.8333, 0.5, 0.4634], ["C", 0.0, 0.8333, 0.4634], ["C", 0.0, 0.3333, 0.4634], ["Si", 0.1667, 0.6667, 0.4232], ["Si", 0.3333, 0.0, 0.4232], ["Si", 0.1667, 0.1667, 0.4232], ["Si", 0.3333, 0.5, 0.4232], ["Si", 0.5, 0.8333, 0.4232], ["Si", 0.5, 0.3333, 0.4232], ["Si", 0.6667, 0.6667, 0.4232], ["Si", 0.8333, 0.0, 0.4232], ["Si", 0.6667, 0.1667, 0.4232], ["Si", 0.8333, 0.5, 0.4232], ["Si", 0.0, 0.8333, 0.4232], ["Si", 0.0, 0.3333, 0.4232], ["C", 1.0, 0.5, 0.4099], ["C", 0.1667, 0.8333, 0.4099], ["C", 0.0, 0.0, 0.4099], ["C", 0.1667, 0.3333, 0.4099], ["C", 0.3333, 0.6667, 0.4099], ["C", 0.3333, 0.1667, 0.4099], ["C", 0.5, 0.5, 0.4099], ["C", 0.6667, 0.8333, 0.4099], ["C", 0.5, 1.0, 0.4099], ["C", 0.6667, 0.3333, 0.4099], ["C", 0.8333, 0.6667, 0.4099], ["C", 0.8333, 0.1667, 0.4099], ["Si", 1.0, 0.5, 0.3695], ["Si", 0.1667, 0.8333, 0.3695], ["Si", 0.0, 0.0, 0.3695], ["Si", 0.1667, 0.3333, 0.3695], ["Si", 0.3333, 0.6667, 0.3695], ["Si", 0.3333, 0.1667, 0.3695], ["Si", 0.5, 0.5, 0.3695], ["Si", 0.6667, 0.8333, 0.3695], ["Si", 0.5, 1.0, 0.3695], ["Si", 0.6667, 0.3333, 0.3695], ["Si", 0.8333, 0.6667, 0.3695], ["Si", 0.8333, 0.1667, 0.3695], ["C", 0.1667, 0.6667, 0.3561], ["C", 0.3333, 0.0, 0.3561], ["C", 0.1667, 0.1667, 0.3561], ["C", 0.3333, 0.5, 0.3561], ["C", 0.5, 0.8333, 0.3561], ["C", 0.5, 0.3333, 0.3561], ["C", 0.6667, 0.6667, 0.3561], ["C", 0.8333, 0.0, 0.3561], ["C", 0.6667, 0.1667, 0.3561], ["C", 0.8333, 0.5, 0.3561], ["C", 0.0, 0.8333, 0.3561], ["C", 0.0, 0.3333, 0.3561], ["H", 0.1667, 0.6667, 0.3333], ["H", 0.3333, 0.0, 0.3333], ["H", 0.1667, 0.1667, 0.3333], ["H", 0.3333, 0.5, 0.3333], ["H", 0.5, 0.8333, 0.3333], ["H", 0.5, 0.3333, 0.3333], ["H", 0.6667, 0.6667, 0.3333], ["H", 0.8333, 0.0, 0.3333], ["H", 0.6667, 0.1667, 0.3333], ["H", 0.8333, 0.5, 0.3333], ["H", 0.0, 0.8333, 0.3333], ["H", 0.0, 0.3333, 0.3333], ["Si", 0.007, 0.4984, 0.0014], ["Si", 0.1658, 0.8262, 0.998], ["Si", 0.0051, 0.0055, 1.0], ["Si", 0.1669, 0.3283, 0.0015], ["Si", 0.3374, 0.6695, 0.0015], ["Si", 0.3361, 0.165, 0.0003], ["Si", 0.4965, 0.4975, 0.9987], ["Si", 0.6697, 0.8328, 0.0015], ["Si", 0.5025, 0.9986, 1.0], ["Si", 0.6726, 0.3391, 0.9987], ["Si", 0.832, 0.6652, 0.9997], ["Si", 0.8334, 0.1674, 0.0004], ["C", 0.1697, 0.6668, 0.0141], ["C", 0.3327, 0.9955, 0.0121], ["C", 0.1713, 0.1656, 0.0147], ["C", 0.3325, 0.4989, 0.013], ["C", 0.5038, 0.8344, 0.0148], ["C", 0.503, 0.3343, 0.0125], ["C", 0.6651, 0.6632, 0.0131], ["C", 0.8361, 0.0011, 0.0134], ["C", 0.6669, 0.1689, 0.0126], ["C", 0.8388, 0.5017, 0.0132], ["C", 0.0014, 0.8341, 0.0113], ["C", 0.0009, 0.3304, 0.0142], ["Si", 0.1672, 0.6671, 0.0539], ["Si", 0.3327, 0.9984, 0.053], ["Si", 0.1675, 0.1662, 0.0541], ["Si", 0.3332, 0.4996, 0.0536], ["Si", 0.5005, 0.8337, 0.0542], ["Si", 0.5007, 0.3337, 0.0531], ["Si", 0.6658, 0.6654, 0.0534], ["Si", 0.8339, 0.0003, 0.0536], ["Si", 0.6663, 0.1673, 0.0532], ["Si", 0.834, 0.5001, 0.0534], ["Si", 0.0006, 0.8337, 0.0528], ["Si", 0.9999, 0.3326, 0.054], ["C", 0.1667, 0.5, 0.067], ["C", 0.3333, 0.8333, 0.067], ["C", 0.1667, 1.0, 0.067], ["C", 0.3333, 0.3333, 0.067], ["C", 0.5, 0.6667, 0.067], ["C", 0.5, 0.1667, 0.067], ["C", 0.6667, 0.5, 0.067], ["C", 0.8333, 0.8333, 0.067], ["C", 0.6667, 1.0, 0.067], ["C", 0.8333, 0.3333, 0.067], ["C", 0.0, 0.6667, 0.067], ["C", 0.0, 0.1667, 0.067], ["Si", 0.1667, 0.5, 0.1074], ["Si", 0.3333, 0.8333, 0.1074], ["Si", 0.1667, 1.0, 0.1074], ["Si", 0.3333, 0.3333, 0.1074], ["Si", 0.5, 0.6667, 0.1074], ["Si", 0.5, 0.1667, 0.1074], ["Si", 0.6667, 0.5, 0.1074], ["Si", 0.8333, 0.8333, 0.1074], ["Si", 0.6667, 1.0, 0.1074], ["Si", 0.8333, 0.3333, 0.1074], ["Si", 0.0, 0.6667, 0.1074], ["Si", 0.0, 0.1667, 0.1074], ["C", 0.1667, 0.6667, 0.1208], ["C", 0.3333, 0.0, 0.1208], ["C", 0.1667, 0.1667, 0.1208], ["C", 0.3333, 0.5, 0.1208], ["C", 0.5, 0.8333, 0.1208], ["C", 0.5, 0.3333, 0.1208], ["C", 0.6667, 0.6667, 0.1208], ["C", 0.8333, 0.0, 0.1208], ["C", 0.6667, 0.1667, 0.1208], ["C", 0.8333, 0.5, 0.1208], ["C", 0.0, 0.8333, 0.1208], ["C", 0.0, 0.3333, 0.1208], ["Si", 0.1667, 0.6667, 0.161], ["Si", 0.3333, 0.0, 0.161], ["Si", 0.1667, 0.1667, 0.161], ["Si", 0.3333, 0.5, 0.161], ["Si", 0.5, 0.8333, 0.161], ["Si", 0.5, 0.3333, 0.161], ["Si", 0.6667, 0.6667, 0.161], ["Si", 0.8333, 0.0, 0.161], ["Si", 0.6667, 0.1667, 0.161], ["Si", 0.8333, 0.5, 0.161], ["Si", 0.0, 0.8333, 0.161], ["Si", 0.0, 0.3333, 0.161], ["C", 1.0, 0.5, 0.1743], ["C", 0.1667, 0.8333, 0.1743], ["C", 0.0, 0.0, 0.1743], ["C", 0.1667, 0.3333, 0.1743], ["C", 0.3333, 0.6667, 0.1743], ["C", 0.3333, 0.1667, 0.1743], ["C", 0.5, 0.5, 0.1743], ["C", 0.6667, 0.8333, 0.1743], ["C", 0.5, 1.0, 0.1743], ["C", 0.6667, 0.3333, 0.1743], ["C", 0.8333, 0.6667, 0.1743], ["C", 0.8333, 0.1667, 0.1743], ["Si", 1.0, 0.5, 0.2147], ["Si", 0.1667, 0.8333, 0.2147], ["Si", 0.0, 0.0, 0.2147], ["Si", 0.1667, 0.3333, 0.2147], ["Si", 0.3333, 0.6667, 0.2147], ["Si", 0.3333, 0.1667, 0.2147], ["Si", 0.5, 0.5, 0.2147], ["Si", 0.6667, 0.8333, 0.2147], ["Si", 0.5, 1.0, 0.2147], ["Si", 0.6667, 0.3333, 0.2147], ["Si", 0.8333, 0.6667, 0.2147], ["Si", 0.8333, 0.1667, 0.2147], ["C", 0.1667, 0.6667, 0.2282], ["C", 0.3333, 0.0, 0.2282], ["C", 0.1667, 0.1667, 0.2282], ["C", 0.3333, 0.5, 0.2282], ["C", 0.5, 0.8333, 0.2282], ["C", 0.5, 0.3333, 0.2282], ["C", 0.6667, 0.6667, 0.2282], ["C", 0.8333, 0.0, 0.2282], ["C", 0.6667, 0.1667, 0.2282], ["C", 0.8333, 0.5, 0.2282], ["C", 0.0, 0.8333, 0.2282], ["C", 0.0, 0.3333, 0.2282], ["H", 0.1667, 0.6667, 0.251], ["H", 0.3333, 0.0, 0.251], ["H", 0.1667, 0.1667, 0.251], ["H", 0.3333, 0.5, 0.251], ["H", 0.5, 0.8333, 0.251], ["H", 0.5, 0.3333, 0.251], ["H", 0.6667, 0.6667, 0.251], ["H", 0.8333, 0.0, 0.251], ["H", 0.6667, 0.1667, 0.251], ["H", 0.8333, 0.5, 0.251], ["H", 0.0, 0.8333, 0.251], ["H", 0.0, 0.3333, 0.251], ["O", 0.8129, 0.6733, 0.6198], ["O", 0.8638, 0.855, 0.667], ["O", 0.214, 0.6406, 0.9153], ["O", 0.0538, 0.8294, 0.7472], ["O", 0.8329, 0.1754, 0.966], ["O", 0.913, 0.797, 0.7883], ["B", 0.5808, 0.5535, 0.7827], ["O", 0.0338, 0.3619, 0.7079], ["O", 0.6576, 0.5013, 0.9143], ["O", 0.0167, 0.0399, 0.9653], ["B", 0.8758, 0.2016, 0.9381], ["O", 0.668, 0.3437, 0.8799], ["Ge", 0.3367, 0.3458, 0.8103], ["O", 0.2961, 0.5491, 0.8781], ["O", 0.5376, 0.0891, 0.7738], ["B", 0.3549, 0.7, 0.7303], ["B", 0.9613, 0.4091, 0.6908], ["O", 0.4624, 0.9911, 0.6186], ["B", 0.213, 0.7929, 0.8311], ["Ge", 0.1145, 0.2165, 0.7588], ["Ge", 0.7075, 0.3115, 0.8442], ["O", 0.3156, 0.4934, 0.8193], ["O", 0.539, 0.1932, 0.8293], ["O", 0.4719, 0.688, 0.7226], ["O", 0.6871, 0.311, 0.7481], ["O", 0.967, 0.3965, 0.6615], ["O", 0.1489, 0.3479, 0.6194], ["O", 0.221, 0.5929, 0.7212], ["O", 0.9555, 0.207, 0.7722], ["B", 0.8093, 0.7374, 0.8091], ["O", 0.3515, 0.5242, 0.9259], ["O", 0.0285, 0.494, 0.9669], ["O", 0.3343, 0.1509, 0.6192], ["O", 0.3706, 0.3136, 0.9269], ["O", 0.319, 0.7594, 0.8354], ["O", 0.0761, 0.0594, 0.7407], ["Ge", 0.7751, 0.5151, 0.9413], ["B", 0.9807, 0.5433, 0.827], ["B", 0.6449, 0.3442, 0.6484], ["O", 0.8362, 0.4879, 0.833], ["O", 0.1561, 0.7983, 0.9628], ["O", 0.8292, 0.613, 0.7521], ["B", 0.1413, 0.9761, 0.7446], ["O", 0.5095, 0.9848, 0.9651], ["Ge", 0.1004, 0.6382, 0.9423], ["O", 0.2492, 0.9354, 0.8264], ["O", 0.4126, 0.2332, 0.6954], ["O", 0.6621, 0.8321, 0.9666], ["B", 0.6493, 0.4576, 0.8866], ["Ge", 0.5126, 0.8327, 0.9515], ["O", 0.5744, 0.6736, 0.6616], ["B", 0.9306, 0.7468, 0.7625], ["Ge", 0.4262, 0.9948, 0.7451], ["Ge", 0.9953, 0.2698, 0.6428], ["O", 0.7604, 0.9965, 0.89], ["O", 0.8807, 0.4652, 0.7023], ["B", 0.6574, 0.2226, 0.7716], ["O", 0.5362, 0.055, 0.8871], ["B", 0.1561, 0.4462, 0.7234], ["O", 0.3818, 0.9663, 0.6696], ["O", 0.553, 0.5151, 0.7165], ["B", 0.4385, 0.091, 0.8973], ["Ge", 0.7244, 0.1384, 0.8885], ["O", 0.6859, 0.3596, 0.9636], ["B", 0.2877, 0.5702, 0.9067], ["Ge", 0.3631, 0.6284, 0.8451], ["Ge", 0.6832, 0.7044, 0.8592], ["Ge", 0.4933, 0.1284, 0.6867], ["Ge", 0.0235, 0.0054, 0.6547], ["O", 0.5775, 0.6324, 0.7604], ["O", 0.4818, 0.4095, 0.7863], ["O", 0.678, 0.8414, 0.6177], ["O", 0.3184, 0.2407, 0.8397], ["O", 0.3401, 0.6484, 0.6215], ["O", 0.1686, 0.8346, 0.6186], ["O", 0.5506, 0.7377, 0.8456], ["O", 0.5433, 0.0659, 0.7161], ["O", 0.8477, 0.1843, 0.6193], ["O", 0.7965, 0.2194, 0.8556], ["B", 0.3982, 0.4419, 0.939], ["O", 0.9909, 0.1867, 0.93], ["O", 0.3381, 0.4316, 0.6691], ["O", 0.9395, 0.5814, 0.9228], ["O", 0.6759, 0.6193, 0.8045], ["O", 0.0324, 0.456, 0.8163], ["O", 0.6796, 0.355, 0.62], ["O", 0.7023, 0.7588, 0.8948], ["O", 0.8344, 0.7917, 0.8364], ["O", 0.068, 0.6889, 0.8306], ["O", 0.3352, 0.1601, 0.966], ["O", 0.9889, 0.4782, 0.7597], ["Ge", 0.7351, 0.753, 0.6418], ["O", 0.6179, 0.5192, 0.864], ["B", 0.6698, 0.8641, 0.9009], ["O", 0.3612, 0.81, 0.7464], ["Ge", 0.4157, 0.5625, 0.6418], ["O", 0.7548, 0.2671, 0.7943], ["O", 0.174, 0.999, 0.6628], ["O", 0.819, 0.6584, 0.965], ["O", 0.2134, 0.3827, 0.7407], ["O", 0.4808, 0.4918, 0.9638], ["Ge", 0.3039, 0.9869, 0.638], ["B", 0.3833, 0.2035, 0.9389], ["B", 0.5304, 0.6085, 0.7328], ["O", 0.4396, 0.1327, 0.9246], ["O", 0.1986, 0.2135, 0.7898], ["O", 0.3292, 0.0726, 0.8795], ["O", 0.6207, 0.4469, 0.6609], ["O", 0.9933, 0.0053, 0.6178], ["O", 0.5432, 0.8325, 0.9156], ["B", 0.0586, 0.1735, 0.9538], ["O", 0.3513, 0.6901, 0.9665], ["O", 0.6384, 0.2317, 0.6636], ["Ge", 0.9413, 0.3487, 0.7868], ["O", 0.2883, 0.0383, 0.7441], ["Ge", 0.3612, 0.1027, 0.843], ["Ge", 0.4811, 0.4138, 0.6856], ["Ge", 0.8485, 0.4706, 0.7391], ["O", 0.0132, 0.1564, 0.6666], ["O", 0.1565, 0.3024, 0.9668], ["O", 0.4844, 0.4905, 0.6168], ["O", 0.801, 0.2383, 0.9196]]}, "definitions": "The barrier for holes is the channel's valence edge less the insulator's, and that for electrons is the insulator's conduction edge less the channel's. By our own rule, the glass's valence edge passes over one filled level for every 20 anions, which in oxides usually puts it 0.2 to 0.7 eV under the highest, and with nitrogen can put it further. Its conduction edge passes over up to as many empty levels that are spread over fewer than ten atoms.", "run_times": ["r²SCAN and HSE06 on the channel's crystal (8 atoms): 8 s on 16 vCPUs (Intel Xeon).", "melt, quench and vibrations of the glass with PET-MAD, 6 runs (121 atoms): 1,031 to 1,606 s each on 4 vCPUs (Intel Xeon).", "r²SCAN relaxation of the glass in the DFT code, 6 runs (121 atoms): 335 to 755 s each on 16 vCPUs (AMD EPYC, Intel Xeon).", "levels of the glass in the DFT code, once with HSE06 and twice with dielectric-dependent PBE0, 6 runs (121 atoms): 396 to 539 s each on 16 vCPUs (AMD EPYC, Intel Xeon).", "melt and quench of the insulator on the channel with PET-MAD, 10 runs (290 atoms): 1,185 to 2,046 s each on 16 vCPUs (AMD EPYC).", "r²SCAN relaxation of the stack in the DFT code, 10 runs (386 atoms): 217 to 989 s each on 16 vCPUs (AMD EPYC, Intel Xeon)."]}